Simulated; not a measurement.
{"formula": "Pd3Au4Zn4", "space_group": "Immm", "property": "orbital make-up of the electronic states", "method": {"name": "r²SCAN, with Löwdin's projections of the states", "program": "our DFT code", "known_error": "In our tests on 61 crystals, our DFT code and VASP agreed within 0.05 eV on a centre and 1 point on a share nine times in ten, but another choice of orbitals often changes a share by 10 to 60% of itself, and typically moves a centre by 0.1 eV, or by 0.3 for an early metal's d and 0.7 for a metal's p."}, "notes": ["Our DFT code projects the states on free atoms' orbitals, made orthogonal by Löwdin's method, and our own script averages over energy, so counts and shares are approximate.", "A shell's centre is the mean energy of the middle 80% of its filled states, over all its element's atoms, and its marks are the means around their 10% and 90% points. Its count includes its share of the bonds, so a formally empty shell has one too.", "In our tests against measurement (in arXiv:1505.05245 and arXiv:2007.11150), r²SCAN put the d states of Zn and Cd 1.6 to 3.2 eV too high.", "Energies are from the Fermi level, and states are counted down to −12 eV, or −17 for Zn 3d. A shell may have gaps between its marks, so its centre is a mean and needn't be a level. Weight in a distant band can pull a mark far out, and the centre too.", "Densities of states are of both spins, and are converged to about 5%, except beside narrow peaks and in dips. Those at the Fermi level are averaged over about 0.1 eV, so beside a steep edge they take in its tail.", "These states are calculated without spin–orbit coupling, which would split Au 5d."], "caution": "Some of these results are doubtful; see the notes after them.", "structure": {"cell": {"a": 2.898, "b": 3.302, "c": 35.144}, "sites": [["Pd", "2a", 0, 0, 0], ["Pd", "4i", 0, 0, 0.362], ["Au", "4i", 0, 0, 0.0856], ["Au", "4i", 0, 0, 0.2781], ["Zn", "4i", 0, 0, 0.1766], ["Zn", "4i", 0, 0, 0.458]], "relaxed_in": "r²SCAN", "starting_structure": "a calculated one from the Alexandria database"}, "values": {"filled_shells": {"Pd 4d": {"electrons_per_atom": 9.6, "centre_eV": -2.97, "lower_mark_eV": -5.4, "upper_mark_eV": -1.6}, "Au 5d": {"electrons_per_atom": 9.8, "centre_eV": -4.7, "lower_mark_eV": -6.6, "upper_mark_eV": -2.8}, "Zn 3d": {"electrons_per_atom": 10.0, "centre_eV": -7.59, "lower_mark_eV": -7.9, "upper_mark_eV": -6.5}}, "states_at_the_fermi_level_per_eV_per_atom": 0.27, "mean_states_per_eV_per_atom_in_ranges_from_the_fermi_level": {"−1.5 to 0 eV": 0.33, "−0.3 to 0 eV": 0.26, "0 to 0.3 eV": 0.26, "0 to 1.5 eV": 0.26}, "shares_at_the_fermi_level_percent": {"Pd 4d": 18, "Au 5d": 9, "Zn 3d": 1, "the rest": 71}, "states_at_the_fermi_level_per_eV_per_atom_of_its_element": {"Pd 4d": 0.18, "Au 5d": 0.069, "Zn 3d": 0.007}}, "ground_state": {"method": "r²SCAN", "program": "our DFT code", "energy_above_hull_meV_per_atom": 26, "magnetic_order": "none"}, "notes_on_the_results": {"notes": ["Within 1.5 eV of the Fermi level the density of states, per eV and atom and averaged over about 0.1 eV, is highest (0.53) at the lower end of that range. Within 1.5 eV of the Fermi level it is lowest (0.24) at the upper end of that range.", "The rest of the states lies in shells that aren't named, such as most elements' outer s, or in no orbital, as between the atoms. At the Fermi level it is so large that the named shells are a poor description. Most metals' empty p shells aren't projected on, so their neighbours' counts and shares take in part of that weight.", "The remaining notes are on the crystal's structure and ground state.", "The crystal's relaxation began in space group C2/m with 11 atoms in the primitive cell, and ended within 0.03 Å of the higher symmetry of space group Immm."]}, "run_times": {"this_property": ["Our DFT code, r²SCAN single point with density of states (11 atoms, 1,452 k-points, 9,200-point k-mesh for the density of states): 3.0 min on 16 vCPUs (AMD EPYC)."]}}